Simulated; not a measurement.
{"formula": "Lu2Cu(SO4)2(TeO3)2", "space_group": "P-1", "property": "a calculation that gave no result", "of": {"calculation": "magnetocrystalline anisotropy", "settings": {"functional": "r2SCAN", "self-consistent": false}}, "method": {"name": "magnetocrystalline anisotropy, for the crystal as relaxed in r²SCAN+U (U = 3 eV on Cu)", "program": "dft"}, "notes": ["The remaining notes are on the crystal's structure and ground state.", "In our tests on ten oxides and oxychlorides of divalent Cu, the gap in r²SCAN with a U missed measured ones by 0.4 eV on average, and was from 1.0 too narrow to 0.4 too wide.", "r²SCAN+U can choose the wrong magnetic order, or give one to a crystal that really has none."], "structure": {"cell": {"a": 5.334, "b": 8.097, "c": 8.12, "alpha": 114.72, "beta": 105.91, "gamma": 96.86}, "sites": [["Lu", "2i", 0.3283, 0.2669, 0.4667], ["Cu", "1a", 0, 0, 0], ["Te", "2i", 0.3738, 0.7364, 0.8581], ["S", "2i", 0.0909, 0.7732, 0.2718], ["O", "2i", 0.0368, 0.251, 0.9239], ["O", "2i", 0.0579, 0.8055, 0.7716], ["O", "2i", 0.11, 0.3202, 0.6768], ["O", "2i", 0.1999, 0.9748, 0.4173], ["O", "2i", 0.3183, 0.684, 0.2803], ["O", "2i", 0.3723, 0.5769, 0.61], ["O", "2i", 0.3865, 0.0747, 0.1512]], "relaxed_in": "r²SCAN+U (U = 3 eV on Cu)", "starting_structure": "a measured one from the Crystallography Open Database"}, "ground_state": {"method": "r²SCAN+U", "program": "dft", "energy_above_hull_meV_per_atom": 0, "magnetic_order": "antiferromagnetic"}, "notes_on_the_results": {"notes": ["The anisotropy is not settled, since second variation couldn't be solved, and self-consistent runs alone aren't made for an order of so low a symmetry. The finest k-mesh has 18 points, with a smearing of 0.05 eV."]}, "run_times": {"this_calculation": ["r²SCAN single point with force-theorem magnetic anisotropy, stopped by an error (42 atoms, 18 k-points, spin-polarised): 1.8 min on 16 vCPUs (AMD EPYC).", "r²SCAN single point (42 atoms, 18 k-points, spin-polarised): 39 s on 16 vCPUs (AMD EPYC).", "pymatgen, Ewald sums of magnetic dipoles: 2 s on 4 vCPUs (AMD EPYC).", "Together these used 39 vCPU-minutes."]}}